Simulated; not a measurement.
{"formula": "ZrTa2C3", "space_group": "Immm", "property": "electric field gradients and quadrupole couplings", "method": {"name": "r²SCAN", "program": "dft", "known_error": "In our tests on 74 crystals, 83 quadrupole couplings of various elements lay typically 10% from the measured ones, and within 25% four times in five, though small ones can be far off."}, "notes": ["The gradients are for atoms at rest. Vzz is the tensor's principal value of largest size. A coupling is the size of eQVzz/h, for the isotope's tabulated quadrupole moment Q (Stone, IAEA, INDC(NDS)-0833, 2021). A site's number counts its element's sites in the structure's order.", "Spin–orbit coupling is left out, which can move the gradients at and beside Ta. In our tests it moved some heavy elements' by next to nothing, and Bi's in Bi₂Se₃ by over half."], "caution": "Some of these results are doubtful; see the notes after them.", "structure": {"cell": {"a": 3.204, "b": 4.54, "c": 9.624}, "sites": [["Zr", "2a", 0, 0, 0], ["Ta", "4i", 0, 0, 0.3347], ["C", "2d", 0.5, 0, 0.5], ["C", "4j", 0.5, 0, 0.1728]], "relaxed_in": "r²SCAN", "starting_structure": "a calculated one from the Alexandria database"}, "values": {"sites": {"Zr": {"Vzz_1e21_V_per_m2": -3.09, "asymmetry": 0.35, "isotope": "91Zr", "quadrupole_coupling_size_MHz": 13.2, "highest_NQR_line_MHz": 3.86}, "Ta": {"Vzz_1e21_V_per_m2": 4.18, "asymmetry": 0.65, "Vzz_axis": "along b (towards a neighbouring C)", "isotope": "181Ta", "quadrupole_coupling_size_MHz": 320, "highest_NQR_line_MHz": 65.6}, "C1": {"Vzz_1e21_V_per_m2": -0.35, "asymmetry": 0.38}, "C2": {"Vzz_1e21_V_per_m2": 0.26, "asymmetry": 0.17}}}, "ground_state": {"method": "r²SCAN", "program": "dft", "energy_above_hull_meV_per_atom": 11, "magnetic_order": "none"}, "notes_on_the_results": {"notes": ["By Löwdin's projections, Ta's d orbitals hold 3.66 electrons, and dxy + dx²−y² − (dxz + dyz)/2 − dz² is +0.01, with z along the axis of Vzz. These counts move charge from anions to cations, so they compare only between sites with like neighbours, and to about 0.03 electron. A positive imbalance makes Vzz more positive, but uneven p orbitals, which aren't counted, often outweigh it.", "At Zr, C1 and C2, a coarser mesh of k-points may change the gradient by up to a quarter, or by 0.04 × 10²¹ V/m² where it is small."]}, "run_times": {"this_property": ["r²SCAN single point with electric field gradients, 2 runs (6 atoms): 7 s (2,880 k-points) and 9 s (6,000 k-points) on 16 vCPUs (AMD EPYC).", "r²SCAN single point (6 atoms, 1,125 k-points): 8 s on 4 vCPUs (Intel Xeon).", "Together these used 4.8 vCPU-minutes."]}}